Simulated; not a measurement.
{"material": "amorphous C₈₀H₁₅B₅ at 1.950 g/cm³", "family": "covalent amorphous films", "design": {"base": "C", "second": "B", "second_percent": 5, "third": "H", "third_percent": 15, "fourth": null, "fourth_percent": 0, "packing": 63}, "nominal_atomic_percent": {"B": 5.0, "C": 80.0, "H": 15.0}, "method": "One cell of this glass, which learned potentials quenched from the melt and DFT then relaxed. One cell's values scatter about the glass's. Springs hindered gas molecules from forming while it was hot, and where there is Si they also hinder any O from bonding to C or H. The density is an input. So fast a quench leaves far more dangling bonds than a real film has, and the composition may really crystallise or unmix. VASP then calculated the cells in r²SCAN+rVV10 at one k-point, without spin. A cell counts as relaxed if no force is over 0.15 eV/Å. A learned potential proposes how the ions follow a strain or a field, and directions in which it slides are pinned. That can leave one cell's modulus a fifth too high. The moduli are Voigt's averages, an upper bound. Neighbours are counted within 0.4 Å of the sum of their covalent radii but not across four-membered rings, and their means are over the atoms other than hydrogen. The mean bond length averages each kind of bond's median, and leaves out bonds to hydrogen. The formation energy is from the elements' crystals and molecules, whose runs had their own cutoff and k-meshes, with no correction. The electrons' responses are plain r²SCAN's. The spectrum is of independent electrons on a finer mesh, with the empty bands raised by HSE06's shift. The index is at 633 nm, from ε∞ in a finite field, with that spectrum's dispersion. A defect's absorption can pull a cell's index below √ε∞.", "check_against_measurements": {"summary": "Against measurements on deposited films, at their measured densities, this method's mean error, and its root-mean-square error in a change, were: Young's modulus 15% high and 31% (9 cases, and 4 with no value); index 31% high and 76% (10 cases, and 7 with no value); dielectric constant κ 4% low and 23% (13 cases, and 1 with no value). Over amorphous materials of all sorts, they were 1% high and 2% for 50 bond lengths, and 1% high and 13% for 53 coordination numbers. The index did no better than predicting no change. No formation energy or thermal conductivity was compared.", "properties": {"Young's modulus": {"bar": "missed, with an error in a change of 31%, against a bar of 22% and 143% for predicting no change", "least_change_taken_as_resolved": "37%"}, "dielectric constant κ": {"bar": "missed, with an error in a change of 23%, against a bar of 15% and 40% for predicting no change", "least_change_taken_as_resolved": "27%"}, "mean bond length": {"bar": "missed, with an error in a change of 2.7% among films, against a bar of 2% and 22% for predicting no change", "least_change_taken_as_resolved": "4%"}, "mean coordination number": {"bar": "missed, with an error in a change of 13% (15% among films), against a bar of 10% and 69% for predicting no change", "least_change_taken_as_resolved": "17%"}}, "failed": {"refractive index": "an error in a change of 76%, against a bar of 3.5% and 18% for predicting no change"}}, "atoms_in_the_cell": {"B": 6, "C": 88, "H": 16}, "density_g_per_cm3": 1.95, "youngs_modulus_gpa": 220.569, "mean_coordination": 3.255, "mean_bond_length_angstrom": 1.5, "formation_energy_ev_per_atom": 0.443, "pressure_gpa": -4.745, "bulk_modulus_gpa": 133.788, "shear_modulus_gpa": 90.012, "failures": [], "structure_from_the_learned_potential": {"cubic_cell_side_angstrom": 9.896, "positions_angstrom": {"B": [[5.404, 5.105, 4.361], [4.002, 0.909, 4.888], [3.107, 4.727, 0.693], [8.047, 1.148, 5.913], [4.42, 0.251, 0.866], [9.656, 1.799, 9.883]], "C": [[4.964, 8.619, 8.55], [3.025, 6.185, 1.372], [6.154, 4.393, 0.235], [9.428, 5.105, 5.617], [9.638, 3.146, 8.99], [3.703, 2.626, 4.653], [5.635, 6.841, 6.901], [2.796, 3.724, 6.822], [7.376, 0.556, 7.147], [9.164, 9.152, 0.682], [9.506, 3.708, 1.434], [3.51, 1.682, 8.735], [8.246, 5.201, 4.716], [9.55, 7.798, 0.133], [9.447, 0.654, 5.257], [9.333, 6.547, 0.7], [6.85, 4.948, 5.384], [4.008, 9.099, 7.639], [7.011, 6.222, 1.711], [3.419, 1.173, 6.296], [9.336, 0.352, 9.479], [5.658, 3.056, 9.642], [6.497, 7.165, 0.674], [8.613, 4.151, 3.67], [1.514, 2.036, 1.73], [3.294, 1.709, 3.545], [5.47, 9.307, 9.852], [6.566, 3.528, 7.302], [1.104, 8.657, 4.078], [4.727, 9.881, 2.323], [1.963, 1.941, 3.022], [0.484, 1.483, 6.207], [0.57, 8.704, 7.79], [4.233, 0.653, 3.411], [0.42, 7.594, 8.738], [7.757, 2.544, 5.324], [4.691, 3.544, 4.301], [3.128, 6.482, 2.635], [6.299, 4.921, 1.542], [8.994, 4.598, 2.389], [9.532, 1.608, 3.928], [2.343, 8.123, 5.942], [0.0, 5.565, 9.743], [0.086, 0.066, 8.203], [3.777, 3.957, 7.993], [9.742, 4.195, 0.128], [0.738, 6.176, 8.709], [5.672, 7.408, 8.206], [5.397, 3.266, 3.124], [0.619, 4.814, 6.099], [8.584, 2.82, 4.218], [1.104, 8.709, 6.409], [6.342, 6.683, 9.247], [0.467, 9.269, 5.257], [0.865, 2.343, 8.565], [9.635, 9.593, 2.067], [6.095, 2.482, 8.247], [4.396, 6.459, 4.75], [6.963, 3.54, 5.944], [0.531, 1.282, 7.577], [9.894, 2.202, 1.5], [6.732, 5.825, 6.652], [3.432, 1.173, 0.245], [9.221, 1.125, 2.487], [2.225, 7.845, 4.529], [1.916, 5.405, 8.188], [2.699, 4.285, 9.102], [2.205, 2.638, 9.14], [5.977, 8.36, 1.003], [2.802, 2.565, 5.882], [1.408, 2.193, 5.409], [0.588, 8.736, 2.733], [6.475, 5.288, 9.056], [6.739, 0.199, 9.415], [5.805, 8.854, 2.405], [3.549, 0.649, 7.555], [4.584, 2.785, 8.554], [3.619, 8.148, 6.543], [6.683, 1.091, 8.194], [6.57, 4.839, 7.748], [8.608, 6.064, 1.912], [4.584, 7.16, 6.009], [7.986, 9.795, 9.851], [2.357, 1.942, 0.597], [5.806, 4.525, 2.795], [1.768, 4.617, 6.9], [1.05, 2.064, 4.085], [3.247, 6.922, 3.931]], "H": [[6.682, 6.607, 2.67], [8.237, 6.203, 4.288], [8.855, 3.287, 8.243], [5.54, 8.036, 3.083], [3.46, 3.888, 1.439], [6.745, 9.265, 2.81], [2.708, 6.148, 8.009], [8.139, 1.215, 2.339], [2.887, 7.017, 0.668], [7.682, 9.43, 7.344], [8.841, 6.759, 2.72], [0.916, 7.899, 2.124], [5.659, 2.28, 0.501], [5.477, 2.345, 2.568], [7.683, 6.361, 6.825], [4.381, 4.834, 7.775]]}}, "structure_relaxed_by_dft": {"cubic_cell_side_angstrom": 9.896, "positions_angstrom": {"B": [[5.422, 5.082, 4.362], [3.949, 0.929, 4.82], [3.072, 4.758, 0.693], [8.032, 1.118, 5.92], [4.397, 0.218, 0.834], [9.551, 1.797, 0.074]], "C": [[4.944, 8.615, 8.53], [3.172, 6.199, 1.339], [6.153, 4.359, 0.247], [9.401, 5.132, 5.632], [9.687, 3.119, 9.018], [3.704, 2.661, 4.628], [5.601, 6.834, 6.896], [2.785, 3.727, 6.803], [7.344, 0.497, 7.129], [9.135, 9.165, 0.691], [9.475, 3.716, 1.454], [3.498, 1.69, 8.709], [8.213, 5.21, 4.736], [9.522, 7.8, 0.146], [9.443, 0.65, 5.265], [9.319, 6.55, 0.721], [6.823, 4.94, 5.388], [4.007, 9.121, 7.619], [6.982, 6.2, 1.714], [3.412, 1.19, 6.256], [9.355, 0.378, 9.498], [5.641, 3.029, 9.644], [6.484, 7.142, 0.669], [8.589, 4.153, 3.688], [1.478, 2.043, 1.715], [3.283, 1.719, 3.527], [5.464, 9.294, 9.821], [6.569, 3.507, 7.309], [1.109, 8.657, 4.081], [4.73, 9.884, 2.276], [1.939, 1.974, 3.007], [0.502, 1.481, 6.183], [0.574, 8.733, 7.813], [4.253, 0.682, 3.363], [0.416, 7.607, 8.765], [7.734, 2.519, 5.334], [4.761, 3.508, 4.315], [3.188, 6.516, 2.614], [6.292, 4.879, 1.54], [8.96, 4.605, 2.413], [9.514, 1.614, 3.941], [2.311, 8.099, 5.955], [0.015, 5.566, 9.764], [0.117, 0.102, 8.223], [3.775, 3.959, 7.982], [9.779, 4.2, 0.161], [0.735, 6.193, 8.722], [5.63, 7.378, 8.2], [5.574, 3.177, 3.216], [0.594, 4.838, 6.114], [8.575, 2.816, 4.248], [1.078, 8.706, 6.423], [6.327, 6.658, 9.24], [0.447, 9.254, 5.266], [0.926, 2.431, 8.456], [9.61, 9.601, 2.088], [6.094, 2.46, 8.243], [4.429, 6.479, 4.727], [6.948, 3.524, 5.951], [0.551, 1.303, 7.551], [9.849, 2.21, 1.538], [6.689, 5.81, 6.654], [3.381, 1.135, 0.207], [9.183, 1.131, 2.511], [2.202, 7.825, 4.527], [1.916, 5.415, 8.183], [2.71, 4.305, 9.089], [2.214, 2.644, 9.101], [5.975, 8.349, 0.989], [2.793, 2.59, 5.847], [1.408, 2.211, 5.387], [0.576, 8.75, 2.738], [6.475, 5.262, 9.062], [6.737, 0.186, 9.407], [5.849, 8.881, 2.382], [3.543, 0.673, 7.519], [4.586, 2.779, 8.549], [3.599, 8.169, 6.516], [6.677, 1.065, 8.181], [6.575, 4.819, 7.759], [8.581, 6.06, 1.926], [4.585, 7.188, 5.967], [7.981, 9.827, 9.877], [2.311, 1.901, 0.569], [5.841, 4.443, 2.815], [1.756, 4.632, 6.893], [1.036, 2.081, 4.068], [3.254, 6.94, 3.906]], "H": [[6.635, 6.58, 2.673], [8.194, 6.212, 4.301], [8.867, 3.268, 8.304], [5.643, 8.08, 3.103], [3.298, 3.894, 1.477], [6.8, 9.337, 2.722], [2.714, 6.161, 8.017], [8.095, 1.203, 2.372], [3.42, 7.043, 0.671], [7.636, 9.361, 7.334], [8.81, 6.759, 2.737], [0.878, 7.903, 2.121], [5.615, 2.247, 0.506], [5.812, 2.22, 2.768], [7.639, 6.362, 6.796], [4.373, 4.848, 7.755]]}}, "run_times": ["melt and quenches on learned NEPs in LAMMPS, and an anneal on PET-MAD-S 1.6, 6 runs (110 to 111 atoms): 5,771 to 8,808 s each on 4 vCPUs (AMD EPYC).", "r²SCAN+rVV10 relaxation in VASP, 6 runs (110 to 111 atoms): 288 to 899 s each on 16 vCPUs (AMD EPYC, Intel Xeon).", "a step, with no result, 4 runs: 28 to 3,616 s each on 16 vCPUs (Intel Xeon).", "r²SCAN+rVV10 elastic constants in VASP, 6 runs (110 to 111 atoms): 488 to 1,002 s each on 16 vCPUs (AMD EPYC, Intel Xeon).", "HSE06 levels in VASP, 4 runs (110 to 111 atoms): 55 to 157 s each on 16 vCPUs (AMD EPYC, Intel Xeon).", "r²SCAN optical spectrum in VASP, 4 runs (110 to 111 atoms): 176 to 349 s each on 16 vCPUs (AMD EPYC, Intel Xeon)."]}